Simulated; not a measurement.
{"formula": "Zn3AsIBr2", "space_group": "Pm", "property": "band gap", "method": {"name": "HSE06, without phonons or spin–orbit coupling, but for the values that name the coupling", "program": "dft", "known_error": "In our tests on 150 semiconductors to which it gave 1 to 4 eV, HSE06 missed the measured gap by 0.3 eV on average, and was up to about 1 eV too narrow in ionic ones."}, "notes": ["The change that spin–orbit coupling makes to the gap is from HSE06 made self-consistent with it.", "In our tests on 16 gaps under 4 eV, HSE06 with the coupling was 0.2 eV narrower than measured on average, and it can be 1 eV narrower in an ionic crystal."], "structure": {"cell": {"a": 6.635, "b": 4.129, "c": 7.236, "beta": 90.05}, "sites": [["Zn", "1a", 0, 0, 0], ["Zn", "1a", 0.4872, 0, 0.7344], ["Zn", "1b", 0.0276, 0.5, 0.5764], ["As", "1a", 0.134, 0, 0.6991], ["I", "1b", 0.1361, 0.5, 0.2074], ["Br", "1a", 0.6354, 0, 0.0416], ["Br", "1b", 0.6375, 0.5, 0.5654]], "relaxed_in": "r²SCAN+rVV10", "starting_structure": "a calculated one, made by putting other elements into a structure from the Materials Project or the Crystallography Open Database and relaxing it with the learned potential PET-OMat"}, "values": {"band_gap_eV": 2.39, "gap_type": "direct", "valence_top_at": "Γ", "conduction_bottom_at": "Γ", "least_direct_gap_eV": 2.39, "band_gap_with_spin_orbit_eV": 2.33, "least_direct_gap_with_spin_orbit_eV": 2.33}, "ground_state": {"method": "r²SCAN+rVV10", "program": "dft", "energy_above_hull_meV_per_atom": 2, "band_gap_eV": 1.85, "band_gap_with_spin_orbit_eV": 1.81, "magnetic_order": "none"}, "run_times": {"this_property": ["HSE06 single point with band energies (7 atoms, 54 k-points, bands at 3 k-points): 21 s on 16 vCPUs (Intel Xeon).", "HSE06 single point (7 atoms, 24 k-points): 7 s on 16 vCPUs (Intel Xeon).", "HSE06+SOC single point (7 atoms, 24 k-points): 84 s on 16 vCPUs (Intel Xeon).", "Together these used 30 vCPU-minutes."]}}